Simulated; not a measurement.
{"film": "amorphous InGaZnO₄ of low density (5.53 g/cm³)", "defect": "none", "method": "Plane-wave PAW DFT in VASP 6.6.1, with the potentials In_d, Ga_d_GW, Zn, O and H, at 450 eV, in a periodic amorphous cell of about 72 metal atoms, made self-consistent at the one k-point (¼, ¼, ¼). Each run begins with a rough one in PBEsol, which in a charged cell gives a BRMIX warning, as it starts from neutral atoms. Every run is a single point at a structure that r²SCAN relaxed in our DFT code, in a cell that a learned potential had quenched. r²SCAN and LAK are meta-GGAs, and HSE06 is a screened hybrid. A quadrupole coupling, as NMR sees it, is C_Q = eQV_zz/h, where V_zz is the largest principal value in size of the electric field gradient at the nucleus, with the atoms at rest and no spin. η is that tensor's asymmetry, from 0 to 1, and near 1 the sign of C_Q means little. Q is 2.85783 for ²H, −25.58 for ¹⁷O, 772 for ¹¹⁵In, 107 for ⁷¹Ga and 122 for ⁶⁷Zn, in mb (Pyykkö, Mol. Phys. 116, 1328, 2018), the last good to 8%. The cores are frozen, so their polarisation is left out. Semicore r²SCAN frees the s and p shells under the metals' d shells, with their _sv_GW potentials at 520 eV. In, Ga and Zn count as bonded to O within 2.65, 2.35 and 2.5 Å, and to H within 2.45, 2.2 and 2.25, and H to O within 1.3.", "film's_making": "The film is modelled by 8 cubic, periodic and stoichiometric cells of 168 atoms, with no surface and no hydrogen of their own. A learned potential cooled each from a melt, at 10 K/ps from 1,900 to 700 K, in a swollen box that it then released, which left it less dense, with wider voids. r²SCAN relaxed the cells to zero pressure, though a cube keeps a shear stress of about 1 GPa, and aged them: it put a vacancy (neutral, and +2) or a proton at each O, or a hydride beside each metal atom, relaxed, undid that and relaxed again, and kept any form that was over 0.04 eV lower with no O–O or metal–metal bond. A wider search can still find lower ones. A sputtered or ALD film isn't made so, and its structure may differ.", "known_errors": "Against PySCF's r²SCAN with all electrons in 11 small molecules, the gradients at In, Ga and Zn were on average 10 to 12% too small with the usual potentials, and 2 to 4% with semicore ones, which free the next s and p shells. With either they were about 4% too small at O, and 3% too large at H. In four cells of amorphous InGaZnO₄, semicore potentials raised In's by 10%, Ga's by 9% and Zn's by 4%. No value here is corrected for that. In five defects' cells with the usual potentials, a cutoff of 600 eV or four k-points moved an element's in r²SCAN by under 1% on average. No larger cell was tried, and no second code has repeated a film.", "lab_check": "Against seven measured couplings of Zn, Ga and O in crystalline oxides and hydroxides, r²SCAN's median miss was 20%, which misses our bar of 15%, LAK's 20% and HSE06's 18%. r²SCAN's were 20 to 26% too small at three Ga, 43% at the one Zn, and up to 17% too large at three O. With semicore potentials, which we tried afterwards, its median miss was 18%. We found none at In or H, or in a film.", "series": "Quadrupole couplings: perfect cells of amorphous InGaZnO₄ of low density (5.53 g/cm³)", "cell": {"name": "cell 7", "atoms": "In24 Ga24 Zn24 O96", "side_Å": 13.14, "film's_density_g/cm³": 5.53}, "¹¹⁵In": {"columns": "the atom (and its neighbours), its shortest and longest bonds in Å, C_Q in MHz in r²SCAN, LAK, HSE06 and semicore r²SCAN, and η in r²SCAN", "rows": ["0 (5 O) 2.04 2.21 261 257 275 290 0.61", "1 (5 O) 2.10 2.30 132 130 141 151 0.81", "2 (5 O) 2.06 2.41 132 133 138 130 0.86", "3 (6 O) 2.14 2.32 149 147 158 165 0.93", "4 (5 O) 2.07 2.24 289 285 307 329 0.77", "5 (5 O) 2.07 2.21 410 405 433 460 0.21", "6 (6 O) 2.06 2.42 -227 -226 -240 -249 0.58", "7 (6 O) 2.04 2.61 183 181 193 189 0.82", "8 (5 O) 2.09 2.20 294 289 311 324 0.20", "9 (6 O) 2.11 2.25 -112 -109 -119 -120 0.34", "10 (5 O) 2.07 2.18 287 283 301 306 0.53", "11 (5 O) 2.06 2.25 139 136 147 154 0.50", "12 (6 O) 2.05 2.37 245 242 256 251 0.26", "13 (5 O) 2.09 2.21 -127 -126 -134 142 0.87", "14 (5 O) 2.05 2.59 -227 -224 -242 -241 0.71", "15 (5 O) 2.07 2.49 150 149 158 154 0.27", "16 (4 O) 2.01 2.14 319 313 343 347 0.65", "17 (5 O) 2.04 2.30 -337 -334 -357 -360 0.74", "18 (5 O) 2.03 2.26 -356 -352 -378 -384 0.17", "19 (6 O) 2.08 2.37 -281 -279 -299 -305 0.17", "20 (5 O) 2.05 2.34 -273 -271 -288 -300 0.53", "21 (5 O) 2.01 2.21 97 95 102 99 0.57", "22 (6 O) 2.13 2.38 151 150 160 174 0.43", "23 (6 O) 2.11 2.62 -85 -83 -90 -101 0.64"], "mean_size_of_C_Q_MHz": {"all": {"r²SCAN": 219, "LAK": 217, "HSE06": 232, "semicore r²SCAN": 239}, "the 15 with 5 O": {"r²SCAN": 234, "LAK": 231, "HSE06": 248, "semicore r²SCAN": 255}, "the 8 with 6 O": {"r²SCAN": 179, "LAK": 177, "HSE06": 189, "semicore r²SCAN": 194}}}, "⁷¹Ga": {"columns": "the atom (and its neighbours), its shortest and longest bonds in Å, C_Q in MHz in r²SCAN, LAK, HSE06 and semicore r²SCAN, and η in r²SCAN", "rows": ["24 (4 O) 1.80 1.93 16.9 17.1 17.7 18.2 0.66", "25 (6 O) 1.85 2.31 30.0 30.4 30.9 32.9 0.98", "26 (4 O) 1.80 1.89 19.0 19.0 20.0 20.7 0.15", "27 (4 O) 1.81 1.86 12.2 12.1 12.5 13.0 0.82", "28 (5 O) 1.84 2.05 -12.0 -12.1 -12.6 -13.5 0.21", "29 (4 O) 1.79 1.86 18.5 18.6 19.5 20.0 0.93", "30 (4 O) 1.82 1.85 -7.1 -7.2 -7.4 -8.2 0.23", "31 (4 O) 1.82 1.89 14.0 13.9 14.2 15.0 0.61", "32 (4 O) 1.81 1.93 19.5 19.5 20.2 20.9 0.84", "33 (4 O) 1.81 1.89 -13.8 -13.7 -14.4 -15.3 0.59", "34 (4 O) 1.80 1.90 33.8 33.7 34.7 36.9 0.46", "35 (4 O) 1.82 1.90 -17.9 -18.1 -18.8 -20.3 0.79", "36 (4 O) 1.76 1.93 -27.1 -27.1 -28.6 -29.8 0.34", "37 (5 O) 1.81 2.28 -16.7 -16.9 -17.3 -18.1 0.78", "38 (4 O) 1.78 1.90 -15.4 -15.2 -16.0 -16.4 0.49", "39 (4 O) 1.80 1.85 15.0 15.0 15.7 16.0 0.29", "40 (5 O) 1.87 2.14 -18.8 -18.9 -19.5 -20.5 0.40", "41 (4 O) 1.83 1.88 17.8 18.0 18.3 19.6 0.69", "42 (4 O) 1.77 1.88 -24.4 -24.2 -25.6 -26.6 0.50", "43 (4 O) 1.82 1.90 -18.4 -18.5 -19.2 -20.3 0.85", "44 (4 O) 1.83 1.91 -18.3 -18.4 -19.1 -19.9 0.13", "45 (5 O) 1.83 2.04 13.7 13.7 14.2 14.8 0.68", "46 (5 O) 1.89 1.95 7.7 7.8 7.9 8.8 0.62", "47 (4 O) 1.84 1.92 11.9 12.1 12.3 13.0 0.90"], "mean_size_of_C_Q_MHz": {"all": {"r²SCAN": 17.5, "LAK": 17.6, "HSE06": 18.2, "semicore r²SCAN": 19.1}, "the 18 with 4 O": {"r²SCAN": 17.8, "LAK": 17.9, "HSE06": 18.6, "semicore r²SCAN": 19.4}, "the 5 with 5 O": {"r²SCAN": 13.8, "LAK": 13.9, "HSE06": 14.3, "semicore r²SCAN": 15.2}}}, "⁶⁷Zn": {"columns": "the atom (and its neighbours), its shortest and longest bonds in Å, C_Q in MHz in r²SCAN, LAK, HSE06 and semicore r²SCAN, and η in r²SCAN", "rows": ["48 (4 O) 1.89 2.10 -19.3 -19.5 -20.1 -20.1 0.72", "49 (4 O) 1.89 2.02 30.4 31.0 30.7 32.4 0.52", "50 (4 O) 1.94 2.02 22.7 23.2 23.1 23.2 0.33", "51 (4 O) 1.90 2.10 24.7 25.2 25.3 25.5 0.65", "52 (5 O) 1.95 2.30 24.7 25.3 25.0 25.5 0.29", "53 (4 O) 1.84 2.03 -30.4 -30.4 -31.7 -30.5 0.82", "54 (4 O) 1.90 2.16 31.7 32.3 32.1 32.2 0.50", "55 (5 O) 1.96 2.15 14.9 15.2 15.0 15.9 0.65", "56 (4 O) 1.85 2.06 -26.0 -26.1 -27.2 -26.3 0.61", "57 (4 O) 1.93 2.07 20.2 20.7 20.7 21.2 0.50", "58 (4 O) 1.91 2.03 -21.7 22.0 -22.7 -22.6 1.00", "59 (4 O) 1.95 2.02 27.2 27.7 27.5 28.9 0.53", "60 (4 O) 1.94 2.02 13.4 13.7 13.8 14.2 0.75", "61 (4 O) 1.90 2.00 24.1 24.5 24.4 25.2 0.27", "62 (4 O) 1.96 2.09 -26.4 -26.8 -27.3 -27.4 0.88", "63 (4 O) 1.92 2.04 -8.8 -8.9 -9.0 -9.3 0.89", "64 (4 O) 1.93 2.07 19.1 19.5 19.5 19.7 0.88", "65 (4 O) 1.92 2.07 20.6 20.9 21.1 20.4 0.81", "66 (4 O) 1.91 2.05 21.9 22.3 22.1 21.2 0.28", "67 (4 O) 1.97 2.02 9.5 9.8 9.7 9.7 0.89", "68 (4 O) 1.87 2.15 -31.5 -31.8 -33.2 -32.5 0.34", "69 (5 O) 1.91 2.43 -26.6 -27.1 -27.8 -28.6 0.99", "70 (4 O) 1.93 2.00 -17.4 -17.7 -18.2 16.3 0.95", "71 (4 O) 1.89 2.08 21.6 22.1 22.2 22.2 0.51"], "mean_size_of_C_Q_MHz": {"all": {"r²SCAN": 22.3, "LAK": 22.7, "HSE06": 22.9, "semicore r²SCAN": 22.9}, "the 21 with 4 O": {"r²SCAN": 22.3, "LAK": 22.7, "HSE06": 22.9, "semicore r²SCAN": 22.9}, "the 3 with 5 O": {"r²SCAN": 22.1, "LAK": 22.5, "HSE06": 22.6, "semicore r²SCAN": 23.3}}}, "¹⁷O": {"columns": "the atom (and its neighbours), its shortest and longest bonds in Å, C_Q in MHz in r²SCAN, LAK, HSE06 and semicore r²SCAN, and η in r²SCAN", "rows": ["72 (In2Zn2) 1.96 2.30 -2.17 -2.01 -2.39 -2.17 0.84", "73 (In2Zn2) 2.03 2.19 -3.66 -3.41 -3.89 -3.66 0.70", "74 (In2Zn) 1.93 2.05 5.62 5.02 5.95 5.61 0.41", "75 (InZn3) 1.94 2.12 3.31 3.14 3.44 3.30 0.17", "76 (In2GaZn) 1.88 2.35 -2.60 -2.53 -2.65 -2.60 0.75", "77 (Ga3) 1.88 1.93 5.12 4.72 5.34 5.14 0.60", "78 (InGaZn) 1.81 2.16 5.44 5.11 5.65 5.45 0.42", "79 (InGa2) 1.80 2.08 5.37 4.98 5.59 5.38 0.19", "80 (Ga3Zn) 1.92 2.14 4.28 3.97 4.45 4.29 0.62", "81 (InGa3) 1.87 2.31 3.85 3.61 4.02 3.86 0.65", "82 (In2GaZn) 1.85 2.24 3.46 3.26 3.63 3.45 0.68", "83 (In3Zn) 1.96 2.25 1.54 1.52 1.54 1.51 0.88", "84 (In3) 2.11 2.13 5.34 4.87 5.66 5.34 0.39", "85 (In2Zn) 1.97 2.09 4.98 4.54 5.24 4.96 0.37", "86 (Ga3) 1.88 1.92 5.46 5.08 5.64 5.47 0.20", "87 (In2Ga) 1.86 2.10 6.67 6.26 6.92 6.66 0.49", "88 (InGa2) 1.82 2.21 5.50 5.12 5.68 5.51 0.36", "89 (InGaZn) 1.90 2.09 3.98 3.68 4.16 3.98 0.33", "90 (InGa3) 1.88 2.62 -3.64 -3.47 -3.75 -3.64 0.95", "91 (In2GaZn) 1.90 2.25 -2.75 -2.56 -2.92 -2.74 0.37", "92 (In2GaZn) 1.95 2.37 2.89 2.72 3.02 2.88 0.16", "93 (Ga2Zn) 1.84 1.89 5.30 4.89 5.49 5.32 0.14", "94 (InGaZn2) 1.83 2.61 2.87 2.68 2.94 2.85 0.85", "95 (InGaZn) 1.89 2.04 4.29 3.94 4.52 4.28 0.38", "96 (InGaZn) 1.89 2.14 4.48 4.12 4.68 4.48 0.38", "97 (GaZn2) 1.81 1.95 3.41 3.11 3.58 3.41 0.57", "98 (InGaZn) 1.84 2.04 5.69 5.20 5.90 5.67 0.35", "99 (In2GaZn) 1.91 2.42 -2.72 -2.63 -2.79 -2.72 0.97", "100 (InGa2) 1.80 2.17 4.80 4.41 5.06 4.82 0.69", "101 (InGaZn) 1.79 2.06 5.32 4.92 5.50 5.31 0.67", "102 (GaZn3) 1.93 2.02 2.21 2.07 2.31 2.20 0.41", "103 (InGaZn) 1.81 2.15 -4.51 -4.13 -4.79 -4.53 0.91", "104 (InZn3) 1.92 2.15 -1.98 -1.85 -2.05 -1.97 0.45", "105 (In2Zn) 1.95 2.21 4.42 3.83 4.72 4.42 0.79", "106 (In3Zn) 2.02 2.30 2.01 1.78 2.20 2.00 0.37", "107 (In2GaZn) 1.86 2.32 4.50 4.20 4.68 4.48 0.41", "108 (Ga2Zn) 1.89 1.97 5.07 4.76 5.25 5.08 0.60", "109 (Ga3) 1.83 1.90 4.34 4.00 4.55 4.35 0.81", "110 (InGaZn) 1.83 2.16 4.00 3.68 4.16 3.99 0.78", "111 (In2Zn2) 1.97 2.41 -1.45 -1.46 -1.59 -1.44 0.78", "112 (In2GaZn) 1.83 2.59 -4.02 -3.77 -4.22 -4.03 0.93", "113 (Ga2) 1.77 1.78 5.01 4.65 5.20 5.02 0.82", "114 (InGa2) 1.81 2.15 5.48 5.13 5.66 5.49 0.28", "115 (In2Zn2) 2.02 2.32 -2.81 -2.58 -2.96 -2.79 0.86", "116 (In2GaZn) 1.98 2.30 3.10 2.91 3.27 3.09 0.62", "117 (In2GaZn) 1.84 2.38 -2.63 -2.51 -2.70 -2.63 0.57", "118 (InGaZn2) 1.86 2.34 1.13 1.00 1.26 1.15 0.42", "119 (In2Ga) 1.83 2.11 4.62 4.31 4.84 4.63 0.27", "120 (In2Ga2) 1.89 2.30 3.23 3.07 3.37 3.22 0.37", "121 (Ga2Zn) 1.84 2.02 4.07 3.76 4.28 4.08 0.69", "122 (In4) 2.09 2.21 -1.61 -1.54 -1.68 -1.59 0.48", "123 (In3Zn) 1.92 2.37 -2.65 -2.52 -2.74 -2.64 0.72", "124 (In3Ga) 1.93 2.34 -1.82 -1.72 -1.87 -1.83 0.54", "125 (InGa2) 1.87 2.11 5.99 5.57 6.22 5.99 0.32", "126 (In2Zn2) 2.02 2.19 1.45 1.49 1.51 1.44 0.32", "127 (InGaZn) 1.82 2.08 -4.48 -4.28 -4.63 -4.48 0.94", "128 (InGaZn) 1.88 2.05 -4.69 -4.38 -4.91 -4.68 0.98", "129 (In3Zn) 1.97 2.24 -2.26 -2.01 -2.45 -2.24 0.56", "130 (In3) 2.04 2.16 3.36 3.11 3.59 3.35 0.85", "131 (In2Zn) 1.96 2.07 -3.44 -3.09 -3.72 -3.44 0.77", "132 (In2Ga) 1.86 2.10 4.69 4.24 5.00 4.70 0.39", "133 (InGa2) 1.85 2.12 5.63 5.31 5.81 5.62 0.25", "134 (In2Zn) 1.98 2.10 4.80 4.26 5.11 4.80 0.60", "135 (In2Ga) 1.83 2.18 4.44 4.13 4.65 4.44 0.59", "136 (InGaZn) 1.86 2.11 4.39 4.05 4.60 4.40 0.67", "137 (In2Ga) 1.85 2.11 3.87 3.59 4.08 3.86 0.49", "138 (In2GaZn) 1.89 2.26 -2.16 -2.08 -2.25 -2.17 0.35", "139 (InGaZn) 1.83 2.06 4.69 4.22 4.98 4.68 0.57", "140 (InGaZn2) 1.95 2.14 1.95 1.85 2.06 1.95 0.76", "141 (In3) 2.04 2.13 4.97 4.45 5.31 4.96 0.28", "142 (In2Zn2) 1.98 2.20 1.27 1.17 1.25 1.26 0.55", "143 (In2GaZn) 1.93 2.34 1.27 1.22 1.35 1.26 0.05", "144 (InGaZn2) 1.90 2.18 1.83 -1.81 1.92 1.82 0.95", "145 (In3) 2.06 2.23 4.48 4.02 4.77 4.46 0.88", "146 (GaZn2) 1.83 2.00 -3.67 -3.48 -3.82 -3.68 0.66", "147 (GaZn2) 1.82 1.98 5.61 5.21 5.77 5.62 0.18", "148 (Ga3Zn) 1.85 2.43 3.20 2.96 3.34 3.21 0.27", "149 (In2Zn) 1.94 2.11 -3.28 -3.14 -3.42 -3.26 0.93", "150 (In2Zn2) 1.91 2.49 2.98 2.82 3.10 2.98 0.31", "151 (In2Ga) 1.89 2.16 5.54 5.13 5.73 5.55 0.57", "152 (InGaZn2) 1.90 2.12 -1.65 -1.49 -1.79 -1.65 0.53", "153 (InGaZn) 1.82 2.16 5.39 4.98 5.59 5.38 0.70", "154 (GaZn2) 1.83 1.91 5.33 5.01 5.48 5.33 0.38", "155 (InZn3) 1.93 2.22 1.62 1.52 1.65 1.62 0.55", "156 (In2Zn2) 1.92 2.21 -1.05 -1.11 -1.01 -1.05 0.24", "157 (Ga2Zn) 1.82 1.97 5.88 5.55 6.02 5.88 0.01", "158 (GaZn2) 1.84 1.96 4.61 4.40 4.81 4.63 0.18", "159 (Ga4) 1.89 2.07 -2.24 -2.15 -2.32 -2.25 0.72", "160 (GaZn2) 1.76 1.97 5.07 4.62 5.26 5.06 0.90", "161 (Ga2Zn) 1.82 2.01 5.75 5.36 5.94 5.77 0.56", "162 (In2GaZn) 1.90 2.26 3.54 3.44 3.68 3.54 0.37", "163 (GaZn3) 1.87 2.07 -2.93 -2.79 -3.05 -2.93 0.34", "164 (GaZn2) 1.80 1.98 4.00 3.59 4.24 4.01 0.50", "165 (Ga2Zn) 1.87 1.93 4.84 4.44 5.06 4.86 0.89", "166 (InGaZn) 1.84 2.09 3.87 3.52 4.08 3.88 0.08", "167 (Ga3) 1.80 1.95 4.69 4.32 4.91 4.71 0.26"], "mean_size_of_C_Q_MHz": {"all": {"r²SCAN": 3.81, "LAK": 3.54, "HSE06": 3.99, "semicore r²SCAN": 3.81}, "the 53 with 3 metals": {"r²SCAN": 4.81, "LAK": 4.43, "HSE06": 5.03, "semicore r²SCAN": 4.81}, "the 42 with 4 metals": {"r²SCAN": 2.53, "LAK": 2.39, "HSE06": 2.64, "semicore r²SCAN": 2.53}}}, "run_times": ["r²SCAN ground state, with core levels and field gradients, in VASP (168 atoms): 681 s on 16 vCPUs (Intel Xeon).", "LAK ground state, with core levels and field gradients, in VASP (168 atoms): 753 s on 16 vCPUs (Intel Xeon).", "HSE06 ground state, with core levels and field gradients, in VASP (168 atoms): 2,548 s on 16 vCPUs (Intel Xeon).", "semicore r²SCAN ground state, with core levels and field gradients, in VASP (168 atoms): 2,692 s on 16 vCPUs (AMD EPYC)."]}